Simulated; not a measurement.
{"material": "amorphous SiO₂/largely crystalline HfO₂ with an oxide layer of 75% Tc and 25% Zr", "family": "dipole layers between amorphous silica and largely crystalline hafnia", "design": {"dopant": "Tc", "codopant": "Zr", "share": 25}, "added_cations_1e14_per_cm2": {"Tc": 5.44, "Zr": 1.81}, "method": "Learned potentials made this structure. NEP89 quenched the two films, and PET-MAD relaxed them, and then, with every mass set to 25 u, melted the middle of the stack at 5000 K, held it at 3200 K for 4.5 ps, cooled it to 1400 K in 9 ps and then to 100 K, and relaxed it. r²SCAN at 500 eV (PAW, Γ point, dipole correction) then relaxed it for up to 12 steps, towards 0.12 eV/Å. Atoms tagged 0 stayed where the potentials put them, and those tagged 2 moved as one body. The undoped stacks' and crystalline oxides' values were calculated beforehand in the DFT code, with the same PAW files. A threshold shift is the vacuum step of a blank, which is the same stack with a layer of HfO₂, less this stack's. In trials with Tc alone, no chain of bonds joined the silica to the hafnia in 8 of 11 cells. The shift of such a cell is that of two separate faces with the oxide between them, and not of a bonded gate stack.", "check_against_measurements": "This method missed its check: for six elements, differences between mean shifts were 0.32 V off, where 0.25 was allowed and predicting no change gives 0.44. That supports a large change's direction, and not its size. The other quantities are unchecked. No measured shift was compared for Tc. No measured shift was compared for Zr.", "limits": "There is no silicon channel, gate metal or fixed charge, and the layer was put at the interface by hand. The potentials have no explicit long-range electrostatics. PET-MAD's energies favour large dipoles more than r²SCAN's do, so it probably exaggerates differences between layers. The slab's free faces can set its gap. The melt's height is fixed by an assumed volume for each oxide, which the added thickness mostly repeats.", "note": "This is one small glass. Its step scatters from glass to glass by 0.6 to 1.2 V, depending on the layer, so only the mean of many is a prediction. A state's shares are as the DFT code divides it among the atoms, and another division would give other shares.", "zero_of_the_shifts": "The blank only adds HfO₂ to HfO₂, which should shift nothing, yet its vacuum step lies 0.26 ± 0.05 V from that of the stack with no layer, for an unknown cause. So the zero of these shifts is unsure by about that much, and those from the blank were mostly more negative than the measured ones. This layer's mean shift is negative from the blank and positive from the stack with no layer, so the calculation doesn't show which way it moves a threshold.", "r2SCAN": {"vacuum_step_hafnia_less_silica_eV": -0.484, "slab_gap_eV": 0.5, "highest_filled_state_shares": {"Si": 0.0, "O": 0.94, "Hf": 0.06, "Tc": 0.0, "Zr": 0.0}, "lowest_empty_state_shares": {"Si": 0.01, "O": 0.5, "Hf": 0.0, "Tc": 0.48, "Zr": 0.0}, "threshold_shift_V": -0.908, "largest_force_left_eV_per_angstrom": 0.748, "dopants": {"Tc": {"effective_coordination_number": 3.9, "oxygen_bond_angstrom": 1.712, "share_of_its_oxygens_on_Si": 0.04, "share_of_its_oxygens_on_Hf": 0.29}, "Zr": {"effective_coordination_number": 5.16, "oxygen_bond_angstrom": 2.05, "share_of_its_oxygens_on_Si": 0.27, "share_of_its_oxygens_on_Hf": 0.55}}, "Si_O_Si_bridges": 46, "oxygens_on_one_Si": 4, "O_O_bonds": 0}, "structure_from_the_learned_potentials": {"cell_angstrom": [10.5, 10.5, 32.0], "elements": "Si O O O O O O O O O Si Si O Si O O O O O Si O O Si Si Si O O Si O O O O O Si Si Si Si O O O Si O Si O O Si O Si O O O O O O O Si Si O O Si O Si Si O O Si O O O O O Si Hf Hf O Hf Hf O O O Hf O Hf O O O O O O O O O O O Hf Hf O O O O O O O O O O O Hf O O O Hf O Hf Hf O Hf O O Hf O Hf Hf O O Hf O O Hf O O Hf Hf O Hf O O O Hf O Hf O O Hf O O O O O O O Tc O O Tc O O O Tc O Zr O O O O Tc Zr O O O Tc O O O Tc O O", "tags": "010010000000111110100001100110100011110101010110101010110010011000011110111212122212222222211122112221121221121212111212122211122111212111121221111111111111111111111111111111111", "positions_angstrom": [[1.001, 0.464, 6.482], [0.802, 9.255, 10.191], [0.733, 9.462, 5.855], [10.414, 1.648, 6.14], [2.782, 8.828, 12.02], [9.079, 9.995, 8.819], [3.467, 5.588, 7.694], [7.79, 6.24, 5.494], [2.524, 7.428, 5.869], [0.857, 7.606, 7.807], [3.625, 1.691, 6.945], [9.263, 5.832, 6.076], [7.628, 4.324, 12.713], [4.163, 9.617, 11.929], [6.021, 2.062, 12.517], [5.827, 4.316, 10.983], [7.176, 6.648, 11.795], [1.061, 4.887, 8.043], [0.798, 10.483, 12.466], [0.24, 6.236, 8.436], [2.949, 3.075, 7.432], [9.174, 3.035, 8.173], [0.988, 7.881, 6.204], [7.227, 5.096, 11.358], [2.515, 3.781, 11.439], [4.939, 6.402, 5.546], [7.831, 2.153, 6.116], [0.319, 1.442, 11.868], [0.236, 6.267, 10.062], [4.55, 7.909, 7.626], [4.933, 2.005, 10.181], [6.599, 3.22, 8.173], [0.977, 0.293, 8.088], [2.572, 4.368, 8.306], [6.105, 2.708, 11.031], [0.046, 10.418, 9.352], [0.61, 6.113, 11.652], [7.431, 9.044, 10.681], [10.41, 6.859, 5.484], [5.389, 8.609, 12.309], [3.802, 6.824, 6.661], [7.567, 2.374, 10.395], [9.294, 2.764, 6.55], [8.106, 4.802, 9.98], [5.089, 1.95, 6.278], [6.381, 7.922, 11.215], [2.868, 3.976, 9.859], [7.906, 3.385, 9.15], [1.436, 2.595, 11.624], [3.947, 0.714, 8.179], [3.995, 0.463, 12.845], [9.305, 6.053, 7.701], [10.277, 1.149, 10.37], [6.349, 5.993, 7.656], [2.018, 5.275, 11.857], [4.51, 1.972, 13.105], [7.565, 9.588, 9.15], [6.233, 4.165, 5.719], [0.591, 7.637, 12.243], [6.339, 5.727, 6.049], [6.504, 0.295, 8.924], [4.978, 0.606, 9.38], [1.206, 9.06, 11.753], [2.498, 0.951, 6.034], [7.126, 8.416, 8.131], [6.422, 2.822, 6.586], [9.533, 4.225, 5.824], [10.093, 5.21, 12.516], [5.586, 7.284, 9.941], [6.232, 1.556, 17.225], [4.434, 9.977, 10.38], [5.906, 7.376, 8.361], [1.886, 8.302, 22.366], [10.208, 0.096, 20.962], [8.637, 9.303, 21.01], [8.782, 7.056, 26.087], [5.199, 8.258, 22.374], [1.778, 8.31, 24.503], [3.509, 9.46, 22.886], [1.782, 0.335, 24.698], [3.531, 9.722, 24.987], [5.281, 8.31, 24.505], [8.877, 7.885, 22.447], [0.034, 5.906, 26.511], [3.531, 3.099, 26.458], [8.781, 5.583, 24.701], [0.031, 8.346, 26.46], [5.28, 3.059, 24.502], [7.027, 3.098, 26.457], [7.031, 8.348, 26.462], [3.532, 0.659, 26.511], [5.935, 4.07, 17.781], [3.549, 3.948, 22.815], [2.415, 4.828, 16.006], [3.532, 4.471, 24.987], [0.031, 9.72, 24.989], [5.73, 1.702, 20.413], [1.399, 9.559, 20.724], [0.032, 3.097, 26.456], [7.03, 0.658, 26.516], [1.782, 3.06, 24.502], [6.967, 7.052, 22.614], [6.956, 9.518, 22.953], [3.532, 5.908, 26.514], [7.023, 4.33, 22.825], [8.78, 8.31, 24.505], [5.283, 0.334, 24.697], [5.561, 2.99, 22.248], [5.214, 6.899, 20.786], [5.28, 5.585, 24.698], [1.882, 4.538, 20.943], [7.031, 9.721, 24.991], [9.779, 2.11, 12.905], [1.783, 7.055, 26.085], [6.956, 0.097, 21.274], [0.771, 4.396, 18.148], [0.135, 5.653, 20.581], [8.78, 0.334, 24.702], [5.424, 9.528, 20.867], [5.282, 1.806, 26.085], [10.493, 9.491, 22.815], [8.781, 1.806, 26.087], [5.281, 7.056, 26.087], [7.03, 5.909, 26.511], [2.283, 7.226, 20.464], [3.577, 5.658, 21.134], [1.461, 2.288, 16.486], [0.032, 0.658, 26.512], [1.782, 1.807, 26.085], [8.394, 1.108, 19.984], [7.228, 1.756, 22.49], [1.637, 3.136, 22.377], [7.03, 4.471, 24.986], [0.081, 6.92, 19.021], [0.032, 4.471, 24.986], [5.13, 4.383, 20.897], [8.524, 3.731, 17.915], [3.277, 2.594, 18.711], [8.868, 3.151, 22.135], [1.784, 5.585, 24.695], [1.393, 8.312, 19.034], [3.527, 8.349, 26.457], [8.78, 3.06, 24.503], [7.121, 2.374, 19.159], [10.192, 4.239, 15.441], [7.339, 6.174, 18.839], [10.321, 9.74, 18.747], [2.49, 7.836, 17.369], [4.717, 6.368, 16.171], [7.779, 9.042, 17.577], [3.795, 5.714, 18.765], [2.574, 1.346, 19.574], [7.471, 3.711, 20.512], [9.882, 3.844, 20.559], [9.229, 9.843, 17.294], [0.859, 1.507, 19.486], [8.756, 6.291, 21.091], [3.007, 10.363, 18.824], [7.378, 4.991, 17.58], [4.774, 2.134, 14.744], [9.256, 3.846, 13.649], [8.878, 0.974, 16.928], [10.03, 9.117, 16.007], [6.774, 0.151, 14.902], [3.471, 6.893, 22.687], [4.045, 6.962, 17.591], [6.82, 5.717, 21.069], [7.592, 2.809, 15.075], [10.439, 1.723, 22.134], [7.606, 5.653, 16.051], [1.089, 3.936, 16.547], [0.277, 6.98, 22.238], [0.01, 4.248, 22.926], [2.852, 1.659, 21.317], [6.391, 1.66, 15.501], [3.668, 3.208, 12.485], [5.12, 8.077, 18.213]]}, "structure_after_r2SCAN": {"cell_angstrom": [10.5, 10.5, 32.0], "elements": "Si O O O O O O O O O Si Si O Si O O O O O Si O O Si Si Si O O Si O O O O O Si Si Si Si O O O Si O Si O O Si O Si O O O O O O O Si Si O O Si O Si Si O O Si O O O O O Si Hf Hf O Hf Hf O O O Hf O Hf O O O O O O O O O O O Hf Hf O O O O O O O O O O O Hf O O O Hf O Hf Hf O Hf O O Hf O Hf Hf O O Hf O O Hf O O Hf Hf O Hf O O O Hf O Hf O O Hf O O O O O O O Tc O O Tc O O O Tc O Zr O O O O Tc Zr O O O Tc O O O Tc O O", "tags": "010010000000111110100001100110100011110101010110101010110010011000011110111212122212222222211122112221121221121212111212122211122111212111121221111111111111111111111111111111111", "positions_angstrom": [[1.001, 0.464, 6.482], [0.801, 9.274, 10.19], [0.733, 9.462, 5.855], [10.414, 1.648, 6.14], [2.774, 8.832, 11.995], [9.079, 9.995, 8.819], [3.467, 5.588, 7.694], [7.79, 6.24, 5.494], [2.524, 7.428, 5.869], [0.857, 7.606, 7.807], [3.625, 1.691, 6.945], [9.263, 5.832, 6.076], [7.676, 4.257, 12.659], [4.164, 9.603, 11.9], [6.013, 2.055, 12.509], [5.833, 4.312, 10.986], [7.169, 6.631, 11.809], [1.061, 4.887, 8.043], [0.79, 10.512, 12.456], [0.24, 6.236, 8.436], [2.949, 3.075, 7.432], [9.174, 3.035, 8.173], [0.988, 7.881, 6.204], [7.242, 5.083, 11.356], [2.502, 3.795, 11.437], [4.939, 6.402, 5.546], [7.831, 2.153, 6.116], [0.295, 1.474, 11.864], [0.248, 6.302, 10.053], [4.55, 7.909, 7.626], [4.938, 1.996, 10.189], [6.599, 3.22, 8.173], [0.977, 0.293, 8.088], [2.572, 4.368, 8.306], [6.116, 2.709, 11.026], [0.041, 10.43, 9.351], [0.62, 6.152, 11.638], [7.433, 9.032, 10.678], [10.41, 6.859, 5.484], [5.384, 8.599, 12.301], [3.802, 6.824, 6.661], [7.572, 2.368, 10.385], [9.294, 2.764, 6.55], [8.101, 4.807, 9.962], [5.089, 1.95, 6.278], [6.387, 7.906, 11.217], [2.866, 3.985, 9.859], [7.906, 3.385, 9.15], [1.43, 2.607, 11.617], [3.947, 0.714, 8.179], [3.985, 0.459, 12.797], [9.305, 6.053, 7.701], [10.279, 1.17, 10.354], [6.349, 5.993, 7.656], [2.013, 5.292, 11.859], [4.492, 1.965, 13.069], [7.565, 9.588, 9.15], [6.233, 4.165, 5.719], [0.589, 7.668, 12.248], [6.339, 5.727, 6.049], [6.504, 0.295, 8.924], [4.98, 0.606, 9.376], [1.2, 9.089, 11.75], [2.498, 0.951, 6.034], [7.126, 8.416, 8.131], [6.422, 2.822, 6.586], [9.533, 4.225, 5.824], [10.06, 5.281, 12.464], [5.594, 7.275, 9.94], [6.47, 1.21, 16.945], [4.445, 9.957, 10.357], [5.906, 7.376, 8.361], [2.516, 8.119, 21.9], [10.907, -0.039, 20.565], [9.314, 9.167, 20.498], [9.398, 6.914, 25.601], [5.825, 8.09, 21.893], [2.394, 8.168, 24.017], [4.118, 9.307, 22.383], [2.397, 0.194, 24.212], [4.147, 9.58, 24.5], [5.897, 8.168, 24.019], [9.465, 7.745, 21.952], [0.65, 5.764, 26.025], [4.147, 2.957, 25.972], [9.397, 5.442, 24.215], [0.647, 8.204, 25.974], [5.895, 2.918, 24.015], [7.643, 2.956, 25.971], [7.646, 8.207, 25.976], [4.148, 0.517, 26.025], [6.726, 3.747, 17.301], [4.156, 3.887, 22.352], [3.182, 4.288, 15.422], [4.147, 4.329, 24.5], [0.647, 9.579, 24.503], [6.462, 1.508, 19.848], [2.031, 9.343, 20.232], [0.648, 2.956, 25.97], [7.646, 0.517, 26.03], [2.397, 2.919, 24.016], [7.596, 6.862, 22.166], [7.631, 9.331, 22.458], [4.148, 5.766, 26.028], [7.641, 4.145, 22.317], [9.396, 8.168, 24.019], [5.899, 0.193, 24.211], [6.128, 2.793, 21.789], [5.845, 6.701, 20.338], [5.896, 5.443, 24.212], [2.494, 4.377, 20.465], [7.646, 9.579, 24.505], [9.745, 2.151, 12.872], [2.398, 6.914, 25.599], [7.626, -0.068, 20.801], [1.585, 4.309, 17.674], [0.755, 5.529, 20.103], [9.396, 0.192, 24.216], [6.087, 9.361, 20.403], [5.898, 1.664, 25.599], [11.127, 9.36, 22.342], [9.397, 1.665, 25.6], [5.896, 6.914, 25.601], [7.645, 5.768, 26.025], [2.853, 6.989, 19.966], [4.206, 5.454, 20.682], [1.953, 1.943, 16.236], [0.648, 0.517, 26.026], [2.398, 1.666, 25.599], [9.182, 1.089, 19.743], [7.779, 1.591, 22.035], [2.246, 3.008, 21.917], [7.646, 4.33, 24.5], [0.649, 6.825, 18.524], [0.648, 4.33, 24.5], [5.758, 4.167, 20.419], [9.352, 3.815, 17.5], [4.043, 2.467, 18.262], [9.493, 2.948, 21.621], [2.4, 5.444, 24.209], [2.02, 8.12, 18.561], [4.143, 8.208, 25.971], [9.396, 2.918, 24.017], [7.866, 2.212, 18.68], [10.892, 3.979, 15.075], [7.9, 6.104, 18.11], [11.0, 9.711, 18.194], [3.163, 7.584, 16.929], [5.474, 6.148, 15.781], [8.278, 9.126, 17.566], [4.485, 5.491, 18.33], [3.419, 1.24, 19.206], [8.134, 3.594, 19.972], [10.518, 3.716, 20.092], [9.618, 9.986, 17.078], [1.697, 1.362, 19.192], [9.344, 6.206, 20.509], [3.843, 10.248, 18.511], [8.067, 4.812, 17.01], [4.821, 2.039, 14.718], [9.322, 3.925, 13.655], [9.158, 1.158, 16.997], [10.077, 9.412, 15.588], [6.832, 0.025, 14.545], [4.081, 6.746, 22.196], [4.741, 6.746, 17.175], [7.454, 5.53, 20.638], [7.736, 2.587, 14.904], [11.16, 1.586, 21.716], [8.342, 5.279, 15.374], [1.788, 3.635, 16.132], [0.856, 6.834, 21.764], [0.616, 4.099, 22.432], [3.759, 1.622, 20.939], [6.482, 1.483, 15.265], [3.657, 3.212, 12.48], [5.752, 7.896, 17.84]]}, "run_times": ["melt and quench of 2 cells with the learned potential PET-MAD, 64 runs (177 atoms): 2,389 to 5,946 s each on 4 vCPUs (AMD EPYC, Intel Xeon).", "r²SCAN relaxation, 128 runs (177 atoms): 175 to 1,146 s each on 16 vCPUs (AMD EPYC, Intel Xeon).", "HSE06 single point, 2 runs (177 atoms): 829 to 1,433 s each on 16 vCPUs (AMD EPYC, Intel Xeon)."]}